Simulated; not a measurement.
{"formula": "Ho2In", "space_group": "P6_3/mmc", "property": "vacancy", "of": {"defect": "Ho vacancy", "site": ["Ho", "2a", 0, 0, 0], "charge": 0}, "method": {"name": "r²SCAN supercell, relaxed in a fixed cell", "program": "our DFT code", "known_error": "In 25 pure metals the vacancy's energy was 0.3 eV from the measured one on average and up to 1.1 eV off; no alloy or metallic compound was checked, and of magnetic compounds only two oxides, whose O vacancies were 0.3 and 0.9 eV too high."}, "notes": ["It is in a ferromagnetic supercell of 48 atoms that repeats every 10.7 Å.", "The 4f electrons of Ho are held in the core, so their moments are left out, and their number can't change beside a vacancy.", "In the compound the chemical potential of Ho is at most its element's, and wherever it is lower, the vacancy costs less by as much.", "An element's sites are numbered in the order in which the structure lists them.", "The remaining notes are on the crystal's structure and ground state.", "Ho is calculated as trivalent, with its 4f electrons held in the core, so their moment and levels are left out. Its PAW file is pslibrary's, regenerated with an added f projector that was set by agreement with VASP."], "caution": "The crystal's structure or ground state is in some doubt; see the notes after the results.", "structure": {"cell": {"a": 5.334, "c": 6.675}, "sites": [["Ho", "2a", 0, 0, 0], ["Ho", "2c", "1/3", "2/3", 0.25], ["In", "2d", "1/3", "2/3", 0.75]], "relaxed_in": "r²SCAN", "starting_structure": "a measured one from the Crystallography Open Database"}, "values": {"formation_energy_with_its_atom_put_in_its_element_eV": 1.2, "the_same_with_no_atom_moved_eV": 1.66, "element_as": "hcp Ho (space group P6_3/mmc, with weak ferromagnetic 5d moments in r²SCAN; another order or stacking of that metal may lie slightly lower)", "change_of_net_moment_without_4f_moments_muB": -2.3}, "ground_state": {"method": "r²SCAN", "program": "our DFT code", "energy_above_hull_meV_per_atom": 0, "magnetic_order_without_4f_moments": "ferromagnetic", "kind_of_order_is_decided_in_this_method": false}, "notes_on_the_results": {"notes": ["Of the sites that DFT relaxed, the cheapest is Ho1.", "Relaxing moves the nearest atoms: 8 Ho by 0.03 to 0.21 Å inwards; 6 In by 0.10 Å outwards.", "A learned potential (PET-OMat) gave DFT its first guesses, and found no other low minimum by pushing the atoms around this vacancy. Also relaxed: Ho2, 0.01 eV higher (its largest move is Ho's 0.35 Å).", "The remaining notes are on the crystal's structure and ground state.", "The magnetic order is undecided, since the lowest states are too close to rank with confidence. DFT often gives a metal weak moments, outside its 4f shells, that the real one lacks, so this one's may not be real. In the real crystal, ordered 4f spins can induce such weak moments, and set their order.", "Its lanthanide's own metal may have a lower magnetic order or stacking than we have counted, which could raise the energy above the hull slightly."]}, "run_times": {"this_property": ["The learned potential PET-OMat, relaxations of a supercell with a vacancy (47 atoms, 2 defect positions): 26 s on 16 vCPUs (Intel Xeon).", "Our DFT code, r²SCAN relaxation in a fixed cell, 4 runs (18 k-points, spin-polarised): from 70 s (47 atoms, 4 steps) to 2.9 min (47 atoms, 6 steps) on 16 vCPUs (Intel Xeon), summing to 7.6 min.", "Our DFT code, r²SCAN single point, 5 runs (spin-polarised): from 23 s (6 atoms, 1,440 k-points) to 19 min (47 atoms, 180 k-points) on 16 vCPUs (Intel Xeon), summing to 34 min.", "Our DFT code, r²SCAN single point (6 atoms, 144 k-points, spin-polarised): 23 s on 4 vCPUs (Intel Xeon).", "Together these used 11 vCPU-hours.", "Its runs, timed or not, include those on the perfect crystal, but not any shared ones behind its element's energy."]}}